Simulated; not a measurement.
{"formula": "Cu6TaNbSe8", "space_group": "F-43m", "property": "point defect", "of": {"defect": "Mg on Cu's site"}, "method": {"name": "HSE06 supercell at one k-point, with the atoms held where r²SCAN left them after a search in PBEsol, and corrected for its size", "program": "VASP 6.6.1, with our DFT code for the band gap and the permittivities, and pydefect 0.10.1 for the correction"}, "notes": ["Charges from +1 to −1 were calculated, in a supercell of 64 atoms whose images lie 11.3 Å apart. There, at one mean-value k-point, away from Γ, VASP relaxed ten defect structures with PBEsol, and then, with r²SCAN, the best at each charge that the defect held. A relaxation stops, often at its first step in the second functional, once it is predicted to gain under 4 meV more in the first or 8 meV in the second, and that gain is counted. One that runs out of steps may have up to 50 meV left. The size correction (after Kumagai and Oba) uses a static permittivity of 7.0.", "Only the nearest neighbours are listed, so longer bonds may be left out.", "The remaining notes are on the crystal's structure and ground state.", "r²SCAN puts Cu's and Ag's filled d levels too high, so such a compound's gap is typically 0.6 to 1.1 eV too narrow, and can close."], "caution": "Some of these results are doubtful; see the notes after them.", "values": {"host_band_gap_eV": 2.3, "stable_charges": [1, 0], "further_charges_may_be_stable": true, "transition_levels": [{"charges": "+1/0", "above_valence_band_eV": 1.48, "below_conduction_band_eV": 0.82}]}, "structure": {"cell": {"a": 11.33}, "sites": [["Cu", "24f", 0.2503, 0, 0], ["Ta", "4a", 0, 0, 0], ["Nb", "4b", 0.5, 0.5, 0.5], ["Se", "16e", 0.1245, 0.1245, 0.1245], ["Se", "16e", 0.6247, 0.6247, 0.6247]], "relaxed_in": "r²SCAN", "starting_structure": "a calculated one from the Materials Project"}, "ground_state": {"method": "r²SCAN", "program": "our DFT code", "energy_above_hull_meV_per_atom": 0, "magnetic_order": "none"}, "notes_on_the_results": {"notes": ["VASP then ran HSE06 on three of the defect's structures and on the perfect cell, with the atoms held. Those are the states that were stable in r²SCAN or might become so, and the hybrid hasn't tested any other charge. The valence-band top is the perfect cell's highest level, moved by r²SCAN's step from its k-point to the true top, and the gap of 2.3 eV is HSE06's by our DFT code. These values leave out spin–orbit coupling, which narrows the ground state's gap by 0.02 eV.", "As the Fermi level rises through the gap, the defect's charge goes from +1 to 0. (+1/0) lies 1.48 eV above the valence-band top and 0.82 eV below the conduction-band bottom. No negative state was found to be stable in the gap (but no starting structure put a second electron into the first one's distortion).", "Counting from the valence-band top, the study from r²SCAN's energies, in the same gap, has (+1/0) at 1.42 eV. That study's energy at a charge of 0 isn't plain r²SCAN's, whose self-interaction tends to spread a carrier. The trapped electron's energy is taken from its orbital, as calculated in the same structure without that carrier.", "At a charge of +1, it has 4 Se at 2.56 Å, 1 Nb at 2.97 Å and 1 Ta at 2.98 Å, where Cu had 4 Se at 2.45 Å, 1 Nb at 2.83 Å and 1 Ta at 2.84 Å. At a charge of 0, with one unpaired electron and 83% of the atoms' spin on one Nb, it has 4 Se at 2.54 to 2.59 Å, 1 Nb at 2.85 Å and 1 Ta at 3.07 Å, where Cu had 4 Se at 2.45 Å, 1 Nb at 2.83 Å and 1 Ta at 2.84 Å.", "With self-interaction taken out, the study in r²SCAN traps an electron 0.87 eV from the conduction-band bottom, at a charge of 0. Methods can differ by half an eV or more on such a carrier, even on one structure.", "At a charge of −1 the extra electrons spread widely from each of the search's usual starting structures that settled in PBEsol, whose conduction band lies too low. So four distorted starting structures were relaxed again at a k-point where that band lies 0.29 eV higher. None gave a settled structure with those electrons localised in the gap. A DX centre isn't ruled out."], "on_the_method": {"known_error": "Twenty donors' levels were 0.13 eV from measured ones on average, but the eight deeper than 0.1 eV were 0.3 off and the worst 1.2."}}, "run_times": {"this_property": ["Our DFT code, r²SCAN single point (16 atoms, 3×3×3 k-mesh): 14 s on 4 vCPUs (AMD EPYC).", "Our DFT code, HSE06 single point with band energies (16 atoms, 3×3×3 k-mesh, bands at 1 k-point): 56 s on 16 vCPUs (AMD EPYC).", "Our DFT code, r²SCAN single point with band energies (16 atoms, 4×4×4 k-mesh, bands at 4 k-points): 25 s on 4 vCPUs (AMD EPYC).", "Our DFT code, r²SCAN DFPT Γ-point phonons, permittivity and Born charges with their ground state (16 atoms, 4×4×4 k-mesh, further k-points of its own for the field's response): 63 s on 16 vCPUs (AMD EPYC).", "pydefect, finite-size charge corrections, 16 runs: 2 to 3 s each on 4 vCPUs, summing to 40 s.", "Its runs, timed or not, include those on the perfect crystal, and the semilocal search for the defect's structures."]}}